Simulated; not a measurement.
{"formula": "Li2CuHgF8", "space_group": "C2/m", "property": "band gap", "method": {"name": "HSE06, without phonons or spin–orbit coupling, but for the values that name the coupling", "program": "dft", "known_error": "We have no test on such magnets, and in our tests on 44 magnetic insulators of 3d metals HSE06 missed the measured gap by 0.7 eV on average."}, "notes": ["Whether the gap is direct is judged in the zone of the magnetic cell, which is twice as large as the crystal's primitive cell and folds its bands.", "That is with the moments along c, and is only an estimate, since a magnet's band edges may be other states in the two methods.", "The remaining notes are on the crystal's structure and ground state.", "r²SCAN can choose the wrong magnetic order, or give one to a crystal that really has none."], "values": {"band_gap_eV": 2.16, "gap_type": "direct", "least_direct_gap_eV": 2.16, "band_gap_with_spin_orbit_eV": 2.13, "sizes_of_the_largest_moments_within_atomic_spheres_μB": {"Hg": 0.35, "F": 0.16}}, "structure": {"cell": {"a": 6.586, "b": 6.391, "c": 6.734, "beta": 96.4}, "sites": [["Li", "4i", 0.4976, 0, 0.2369], ["Cu", "2a", 0, 0, 0], ["Hg", "2c", 0, 0, 0.5], ["F", "4g", 0, 0.2795, 0], ["F", "4h", 0, 0.3191, 0.5], ["F", "4i", 0.1995, 0, 0.2022], ["F", "4i", 0.2079, 0, 0.7533]], "relaxed_in": "r²SCAN", "starting_structure": "a calculated one from the Alexandria database"}, "ground_state": {"method": "r²SCAN", "program": "dft", "energy_above_hull_meV_per_atom": 53, "band_gap_eV": 0.76, "band_gap_with_spin_orbit_eV": 0.73, "magnetic_order": "antiferromagnetic"}, "notes_on_the_results": {"notes": ["The gap with spin–orbit coupling is HSE06's, less the 0.03 eV that the coupling takes from the gap in r²SCAN on this structure."]}, "run_times": {"this_property": ["HSE06 single point with band energies (24 atoms, 30 k-points, bands at 8 k-points, spin-polarised): 79 s on 16 vCPUs (Intel Xeon)."]}}